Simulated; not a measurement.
{"series": "adsorption of a growth species, as the reaction changes (crystal: AlN; face: (11-20); cover: none)", "what_changes": "the reaction", "about": "These values are gathered from the members' own records, and the series may have further members that aren't given here. A pair of members is compared in the methods that have both. The methods disagree on it if two put it in opposite orders, each by more than any stated margin, and it's otherwise too close to tell if one is within that margin. Signs are counted likewise. A percentage is null where the mean size is within the margin. Agreement between methods doesn't show that they're right.", "quantities": [{"quantity": "the adsorption energy, in eV", "methods_and_checks": ["Plane-wave PAW DFT on slabs in VASP 6.6.1, with no zero-point terms. A learned potential proposed the structures, r²SCAN+rVV10 converged them, and any other method is a single point on those. This sort of step hasn't been checked against measurements. Where 17 of our saddles' energies from the gas were set against experiments, mostly for small molecules on silicon and metals, r²SCAN+rVV10 was off by 0.38 eV on average (70% of their mean size), and too low in 16. On the same structures the error was 0.30 eV (55%) in rev-vdW-DF2, 0.28 eV (51%) in RPBE. These checks, and any counts of repeated searches, are from calculations in our DFT code, another code. On our DFT code's structures for 81 cases, VASP's barriers and energies differed from that code's by a mean 0.016 eV in r²SCAN+rVV10 (1.4% of their mean size), by 0.009 eV or less in HSE06-D3(BJ) and RPBE (under 1%), and by 0.031 eV in rev-vdW-DF2 (3%). In the 38 quickest of 64 cases that were repeated whole, r²SCAN+rVV10's values differed by a median 0.013 eV (1%). But three of those searches ended with another path or site, and had values up to fourfold, or 1.5 eV, apart. RPBE has no dispersion term, so can put a state that dispersion binds, as it does a large adsorbed molecule, far too high. The methods' agreement is therefore also counted without it."], "members": [{"member": "AlCH₃(g) → AlCH₃*", "r²SCAN+rVV10": -3.14, "HSE06-D3(BJ)": -3.19, "rev-vdW-DF2": -2.82, "RPBE": -2.02}, {"member": "GaCH₃(g) → GaCH₃*", "r²SCAN+rVV10": -2.57, "HSE06-D3(BJ)": -2.59, "rev-vdW-DF2": -2.24, "RPBE": -1.36}, {"member": "GaCl(g) → GaCl*", "r²SCAN+rVV10": -2.34, "HSE06-D3(BJ)": -2.4, "rev-vdW-DF2": -2.01, "RPBE": -1.2}, {"member": "GaH(g) → GaH*", "r²SCAN+rVV10": -2.8, "HSE06-D3(BJ)": -2.76, "rev-vdW-DF2": -2.52, "RPBE": -1.9}, {"member": "InCH₃(g) → InCH₃*", "r²SCAN+rVV10": -2.44, "HSE06-D3(BJ)": -2.5, "rev-vdW-DF2": -2.15, "RPBE": -1.2}], "agreement": {"margin": 0.03, "all methods but RPBE": {"on_each_member's_sign": {"agree": 5, "disagree": 0}, "on_each_pair's_order": {"agree": 10, "disagree": 0}}, "all methods": {"on_each_member's_sign": {"agree": 5, "disagree": 0}, "on_each_pair's_order": {"agree": 9, "disagree": 0, "too_close_to_tell": 1}}, "HSE06-D3(BJ) against r²SCAN+rVV10": {"on_each_member's_sign": {"agree": 5, "disagree": 0}, "on_each_pair's_order": {"agree": 10, "disagree": 0}, "mean_difference": -0.03, "mean_absolute_difference_as_percent_of_the_mean_size": 1.7, "mean_absolute_difference_in_changes_between_members_as_percent_of_their_mean_size": 12.2}, "rev-vdW-DF2 against r²SCAN+rVV10": {"on_each_member's_sign": {"agree": 5, "disagree": 0}, "on_each_pair's_order": {"agree": 10, "disagree": 0}, "mean_difference": 0.31, "mean_absolute_difference_as_percent_of_the_mean_size": 11.7, "mean_absolute_difference_in_changes_between_members_as_percent_of_their_mean_size": 7.1}, "RPBE against r²SCAN+rVV10": {"on_each_member's_sign": {"agree": 5, "disagree": 0}, "on_each_pair's_order": {"agree": 9, "disagree": 0, "too_close_to_tell": 1}, "mean_difference": 1.12, "mean_absolute_difference_as_percent_of_the_mean_size": 42.2, "mean_absolute_difference_in_changes_between_members_as_percent_of_their_mean_size": 39.3}}}]}